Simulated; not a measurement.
{"formula": "ZnRh2O4", "space_group": "Fd-3m", "property": "self-trapping of a carrier as a small polaron", "of": {"carrier": "electron"}, "method": {"name": "r²SCAN supercell at one k-point, searched from several distortions in PBEsol, with the carrier's self-interaction avoided by taking its energy from an orbital of the distorted, neutral cell and its forces from a run with a twentieth of it, and corrected for the cell's size", "program": "VASP 6.6.1, with our DFT code for the permittivities, and pydefect 0.10.1 for the correction", "known_error": "In 34 cases in oxides and halides, of which only three were free holes, it agreed with measurement on whether a carrier traps itself."}, "notes": ["A starting distortion around a single atom was calculated for Rh, and for no other element.", "The remaining notes are on the crystal's structure and ground state.", "The gap of an oxide of Zn, Cd, In or tetravalent Sn in r²SCAN is often half the real one."], "values": {"trapping_energy_eV": 0.0}, "structure": {"origin_choice": 2, "cell": {"a": 8.521}, "sites": [["Zn", "8a", 0.125, 0.125, 0.125], ["Rh", "16d", 0.5, 0.5, 0.5], ["O", "32e", 0.2599, 0.2599, 0.2599]], "relaxed_in": "r²SCAN", "starting_structure": "a measured one from the Crystallography Open Database"}, "ground_state": {"method": "r²SCAN", "program": "our DFT code", "energy_above_hull_meV_per_atom": 0, "magnetic_order": "none"}, "notes_on_the_results": {"notes": ["The supercell has 84 atoms, and its images lie 10.4 Å apart. In that cell, at one mean-value k-point, away from Γ, VASP relaxed two starting distortions with PBEsol, and then with r²SCAN the lowest that stayed localised and the likeliest that didn't. In r²SCAN, at that k-point, the undistorted cell's lowest empty orbital is 68% on Rh, 24% on O and 8% on Zn, counting only what lies within spheres about the atoms, which would miss much of it if it is s-like. The electron's level is the energy of the lowest empty orbital of the distorted, neutral cell.", "A localised electron is only metastable, and costs 0.26 eV more than a free one at the conduction-band bottom. So the trapping energy is given as 0. Its level lies 0.37 eV below that edge, and the distortion costs 0.63 eV.", "59% of its orbital is on one Rh, with 17% in all on two O nearby. The Rh's 6 bonds to O, of 2.05 Å, lengthen by between 0.02 and 0.20 Å.", "These energies already include pydefect's correction for the cell's small size, mostly for the ions' polarisation beyond it. It lowers the electron's energy by 0.10 eV and deepens its level by 0.19 eV, but those parts depend on the supercell, and only the totals belong to the crystal. The correction uses a high-frequency permittivity of 7.2, and a static permittivity of 11.0."]}, "run_times": {"this_property": ["Our DFT code, r²SCAN single point (14 atoms, 4×4×4 k-mesh): 4 s on 4 vCPUs (AMD EPYC 9R14).", "Our DFT code, r²SCAN DFPT Γ-point phonons, permittivity and Born charges with their ground state (14 atoms, 5×5×5 k-mesh, further k-points of its own for the field's response): 37 s on 16 vCPUs (AMD EPYC).", "pydefect, finite-size charge corrections, 3 runs: 3 to 6 s each on 4 vCPUs (AMD EPYC), summing to 13 s."]}}